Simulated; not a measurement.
{"formula": "CaIr2Ga5", "space_group": "Immm", "property": "orbital make-up of the electronic states", "method": {"name": "r²SCAN, with Löwdin's projections of the states", "program": "our DFT code", "known_error": "In our tests on 61 crystals, our DFT code and VASP agreed within 0.05 eV on a centre and 1 point on a share nine times in ten, but another choice of orbitals often changes a share by 10 to 60% of itself, and typically moves a centre by 0.1 eV, or by 0.3 for an early metal's d and 0.7 for a metal's p."}, "notes": ["Our DFT code projects the states on free atoms' orbitals, made orthogonal by Löwdin's method, and our own script averages over energy, so counts and shares are approximate.", "A shell's centre is the mean energy of the middle 80% of its filled states, over all its element's atoms, and its marks are the means around their 10% and 90% points. Its count includes its share of the bonds, so a formally empty shell has one too.", "Energies are from the Fermi level, and states are counted down to −12 eV, or −17 for Ga 4s and Ga 4p. A shell may have gaps between its marks, so its centre is a mean and needn't be a level. Weight in a distant band can pull a mark far out, and the centre too.", "Densities of states are of both spins, and are converged to about 5%, except beside narrow peaks and in dips. Those at the Fermi level are averaged over about 0.1 eV, so beside a steep edge they take in its tail.", "The rest of the states lies in shells that aren't named, such as most elements' outer s, or in no orbital, as between the atoms. Most metals' empty p shells aren't projected on, so their neighbours' counts and shares take in part of that weight.", "The empty d shell of Ca is projected on for the shares, and not for the counts.", "The d shell of Ca is wide enough to take in part of the neighbours' states, so its weight at the Fermi level can be too high.", "These states are calculated without spin–orbit coupling, which would split Ir 5d."], "values": {"filled_shells": {"Ir 5d": {"electrons_per_atom": 8.1, "centre_eV": -2.99, "lower_mark_eV": -5.2, "upper_mark_eV": -1.2}, "Ga 4s": {"electrons_per_atom": 1.1, "centre_eV": -6.7, "lower_mark_eV": -10.1, "upper_mark_eV": -2.4}, "Ga 4p": {"electrons_per_atom": 2.1, "centre_eV": -3.84, "lower_mark_eV": -8.5, "upper_mark_eV": -0.7}}, "states_at_the_fermi_level_per_eV_per_atom": 0.35, "mean_states_per_eV_per_atom_in_ranges_from_the_fermi_level": {"−1.5 to 0 eV": 0.45, "−0.3 to 0 eV": 0.37, "0 to 0.3 eV": 0.35, "0 to 1.5 eV": 0.3}, "shares_at_the_fermi_level_percent": {"Ga 4p": 48, "Ir 5d": 32, "Ga 4s": 7, "Ca 3d": 7, "the rest": 7}, "states_at_the_fermi_level_per_eV_per_atom_of_its_element": {"Ca 3d": 0.19, "Ir 5d": 0.45, "Ga 4s": 0.037, "Ga 4p": 0.27}}, "structure": {"cell": {"a": 3.851, "b": 7.311, "c": 10.182}, "sites": [["Ca", "2a", 0, 0, 0], ["Ir", "4j", 0.5, 0, 0.2641], ["Ga", "2d", 0.5, 0, 0.5], ["Ga", "8l", 0, 0.202, 0.3529]], "relaxed_in": "r²SCAN", "starting_structure": "a calculated one from the Alexandria database"}, "ground_state": {"method": "r²SCAN", "program": "our DFT code", "energy_above_hull_meV_per_atom": 80, "magnetic_order": "none"}, "notes_on_the_results": {"notes": ["Within 1.5 eV of the Fermi level the density of states, per eV and atom and averaged over about 0.1 eV, is highest (0.61) at −1.10 eV. Within 1.5 eV of the Fermi level it is lowest (0.25) at the upper end of that range."]}, "run_times": {"this_property": ["Our DFT code, r²SCAN single point with density of states, 2 runs (8 atoms, 10×10×10 k-mesh, 19×19×19 k-mesh for the density of states): 49 to 58 s each on 16 vCPUs.", "Of these, the runs added for the analysis of the shells (methods run: r²SCAN) used 13 vCPU-minutes.", "Of these, the runs added for the analysis of the Fermi level (methods run: r²SCAN) used 15 vCPU-minutes.", "A calculation may also rest on runs that weren't added for it."]}}